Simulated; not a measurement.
{"subject": "SiGe with P on 3.7% of the Si sites (8.7×10²⁰ cm⁻³)", "series": ["Dopants on 3.7% of the Si sites of SiGe (8.7×10²⁰ cm⁻³)", "P on Si in SiGe"], "host": {"name": "SiGe", "space_group": "F-43m", "conventional_vectors_ang": {"a": [5.547, 0.0, 0.0], "b": [0.0, 5.547, 0.0], "c": [0.0, 0.0, 5.547]}, "about": "Its lattice was relaxed beforehand in our DFT code, with r²SCAN. It's an ordered model of an alloy whose real crystals are usually disordered.", "conduction_edge_at": "0.83 of the way from Γ to X", "valence_edge_at": "Γ"}, "cell": {"about": "One neutral dopant in a periodic cell with the undoped lattice, so the dopants form an ordered array, all of them substitutional, with no pairs, clusters or compensating defects. It doesn't show whether so much can be dissolved, or how much of it would be active in a real sample. In particular, one neutral dopant can't form a negative DX centre by taking another's electron.", "formula": "Ge27Si26P", "nearest_dopants_apart_ang": 11.8, "vectors_ang": [[0.0, 8.32, 8.32], [8.32, 0.0, 8.32], [8.32, 8.32, 0.0]]}, "structure": {"method": "r²SCAN in VASP 6.6.1 (our patched build), on a k-mesh of 3×3×3, through Γ, with our own optimiser. PBEsol first relaxed 6 starts with no symmetry in a cell of 64 atoms: the dopant on its site, with its neighbours moved out or in, with a bond broken in either of two ways, and shaken. r²SCAN then relaxed the lowest few there, each with the symmetry that it nearly had, and the best once more with no symmetry and a bond stretched. The lowest, and up to three others that might be lower at this concentration, were then relaxed in this cell. A form with less symmetry is taken only if it's lower by about 0.03 eV. In r²SCAN, a dopant whose valence differs from the replaced atom's began with a moment, and unless one is given lost it, or was lower without it. A hybrid's own relaxation, which wasn't run, might trap a carrier that this leaves free.", "site": "Si site, beside 4 Ge", "point_group": "-43m", "keeps_the_site's_symmetry": true, "dopant's_move_ang": 0.0, "bonds_ang": ["Ge 2.422", "Ge 2.422", "Ge 2.422", "Ge 2.422"], "the_replaced_atom's_bonds_ang": ["Ge 2.402", "Ge 2.402", "Ge 2.402", "Ge 2.402"], "atoms_near_the_dopant_ang": ["P 0.000 0.000 0.000", "Ge -1.399 1.399 1.399", "Ge 1.399 -1.399 1.399", "Ge 1.399 1.399 -1.399", "Ge -1.399 -1.399 -1.399", "Si 2.775 2.775 0.016", "Si -2.775 -2.775 0.016", "Si 2.775 0.016 2.775", "Si -0.016 -2.775 2.775", "Si -2.775 0.016 -2.775", "Si -0.016 2.775 -2.775", "Si 0.016 2.775 2.775", "Si -2.775 -0.016 2.775", "Si -2.775 2.775 -0.016", "Si 0.016 -2.775 -2.775", "Si 2.775 -0.016 -2.775", "Si 2.775 -2.775 -0.016"]}, "lattice_strain": {"method": "r²SCAN in VASP 6.6.1 (our patched build): the doped cell's stress, less the undoped cell's and corrected for the plane waves' cutoff and the forces left on its atoms, over the host's stiffness. This is the strain that would free the cell, to first order, averaged over the dopant's orientations. It includes the free carriers' own effect. The bands below are at the undoped lattice, and the gap's further change is the undoped host's under this strain, in r²SCAN.", "known_error": "Against measured lattices, for 17 dopants in Si, Ge, diamond, GaAs, GaSb and two oxides, the median error in the strain over the dopants' density was 0.25 Å³, or 9%, with every sign right, which passed our check. In those oxides, Nb's in SrTiO₃ was 1% too large, and Sn's in In₂O₃ 37% too small. It has no layered host.", "mean_linear_strain_percent": -0.057, "linear_strain_over_the_dopants'_density_ang3": -0.65, "gap's_further_change_eV": -0.003}, "bands": {"method": "Each method is a self-consistent run in VASP 6.6.1 (our patched build) on the structure above, with a Gaussian smearing of 0.08 eV and no spin–orbit coupling. Our own script unfolds its orbitals by projecting them on the host's Bloch states. A doped cell's band edge is where most of the weight of the host's edge state has gone, so the dopant's own states may lie in the gap beyond it. Where the dopant splits degenerate states, an edge or valley is the mean of those that fold onto one k-point of the cell. Changes are from the same cell with no dopant, and an edge's own shift is against the mean potential at the cores of the host's atoms beyond the dopant's neighbours. A share on an atom is that of the weight within all the atoms' spheres. Carriers count as free where over half of their orbital (or 35%, if that gives a whole number of them) lies on the host's few states nearest the edge, or nearly all on its nearest dozen, and the edge itself holds some. Two filled orbitals that share one such state evenly count as one. The plane waves reach 330 eV, with the PAW files Ge_GW, P_GW and Si_GW. The undoped host's Fermi surface for that many carriers comes from fine k-meshes of its primitive cell, in the same method, at 0 K, and gives the rigid bands' values. The unfolded band's shift and slope at 4 pairs of k-points then give the values with the dopant, and those with the same carriers in a uniform background in its place. Those points lie away from the array's Bragg planes, on HSE06's surface for the nearest of 0.5, 1, 2 or 3 carriers in the cell. An ordered array also slows an orbital just by mixing in the host's states that it folds nearby, as a random alloy wouldn't. So the slope is divided by that which the same mixture of up to 14 of the nearest would have in the rigid bands. The Fermi level and the edges keep the array's repulsion between those states, except among nearly level ones, whose mean is taken. The optical mass is ne²/ε₀ωp², with ωp unscreened, so a measured plasma edge lies lower by about √ε∞. It has no enhancement by phonons. None of these functionals has the carriers' dynamical screening, which narrows a real doped crystal's gap, and only the hybrid has part of their exchange.", "known_error": "The masses missed our check against measured plasma energies: for 10 pairs of host and dopant, HSE06's median error was 32%, and the meta-GGAs' 19 to 34%. In HSE06, Mo in In₂O₃ got no mass, and counts as a miss. P in Ge was within 1%, Sn in In₂O₃ about 10% too light, C in GaAs 45% too heavy, and Nb in SrTiO₃ 65% too light. Two labs' masses for Al in ZnO themselves differ by a factor of 1.8. The rise of the absorption edge, or of the Fermi level over the valence edge, missed our check: for 10 donors in oxides and GaN, HSE06's was always above the measured one, by a median of 0.24 eV, or 82%, and the meta-GGAs' by 0.23 to 0.29 eV. It had the right order in 39 of the 41 pairs of one lab's samples that differ by over 0.05 eV. The gap's narrowing by carriers missed our check: for Si in β-Ga₂O₃ and Zn in GaAs, HSE06 gave only about 12% of that inferred from measurements, and the meta-GGAs about 5%. In our tests on F in ZnO and Al in Si, a cutoff of 620 eV with finer grids moved the meta-GGAs' change of gap, Fermi level and mass by at most 1%. For Al in 54 atoms of Si, a finer k-mesh moved HSE06's by 3%, 1% and under 1%. The array's shape matters. For 147 dopants in two shapes of cell, scaled to one concentration, r²SCAN's change of gap differed by a median of 0.012 eV (28% of it), and for one in ten by over 0.04 eV, or more than its own size. Between two shapes of cell, for 120 donors and acceptors in r²SCAN, the dopant's effect on the Fermi level differed by a median of 0.006 eV (2% of its depth), and for one in ten by over 0.04 eV (9%). Its effect on the mass differed by under 4% of the mass for nine in ten.", "HSE06, a screened hybrid": {"k_mesh": "2×2×2, through Γ", "spin": "It was run without spin.", "outcome": "Each dopant gives 1 free electron to the host's conduction band, or 8.7×10²⁰ cm⁻³.", "undoped_gap_eV": 1.1, "gap_change_eV": -0.015, "conduction_edge": {"shift_eV": -0.074, "weight_kept_percent": 97, "on_the_dopant_percent": 3.8}, "valence_edge": {"shift_eV": -0.059, "weight_kept_percent": 98, "on_the_dopant_percent": 1.4}, "next_valleys": [{"band": "conduction", "at": "L", "from_the_edge_when_undoped_eV": 0.43, "change_eV": -0.055}], "free_electrons": {"with_the_dopant": {"optical_mass_in_electron_masses": 0.375, "unscreened_plasma_energy_eV": 1.79}, "undoped_in_a_uniform_background": {"gap_change_eV": -0.036, "fermi_level_above_the_conduction_edge_eV": 0.269, "optical_mass_in_electron_masses": 0.359, "unscreened_plasma_energy_eV": 1.83}, "undoped_with_rigid_bands": {"fermi_level_above_the_conduction_edge_eV": 0.269, "optical_mass_in_electron_masses": 0.365, "unscreened_plasma_energy_eV": 1.81, "states_at_the_fermi_level_per_eV_cm3": 5.2e+21}}, "band_at_the_fermi_surface": {"slope_over_the_undoped_band's": 0.97, "at_each_pair_of_k_points": [0.95, 0.97, 0.98, 0.98], "with_only_the_seven_nearest_put_down_to_the_array": 0.97, "with_the_array's_own_slowing": 0.95, "weight_kept_percent": 95, "on_the_dopant_percent": 6.0, "mostly_in_its_shell": "p", "on_the_replaced_atom_when_undoped_percent": 1.7}, "notes": ["It's given no Fermi level with the dopant, for the reason in another method's note."]}, "r²SCAN, a meta-GGA": {"k_mesh": "6×6×6, through Γ", "spin": "It was run without spin.", "outcome": "Each dopant gives 1 free electron to the host's conduction band, or 8.7×10²⁰ cm⁻³.", "undoped_gap_eV": 0.774, "gap_change_eV": 0.003, "conduction_edge": {"shift_eV": -0.057, "weight_kept_percent": 97, "on_the_dopant_percent": 3.8}, "valence_edge": {"shift_eV": -0.06, "weight_kept_percent": 98, "on_the_dopant_percent": 1.5}, "next_valleys": [{"band": "conduction", "at": "L", "from_the_edge_when_undoped_eV": 0.421, "change_eV": -0.064}], "free_electrons": {"with_the_dopant": {"optical_mass_in_electron_masses": 0.39, "unscreened_plasma_energy_eV": 1.75}, "undoped_in_a_uniform_background": {"gap_change_eV": -0.01, "fermi_level_above_the_conduction_edge_eV": 0.26, "optical_mass_in_electron_masses": 0.374, "unscreened_plasma_energy_eV": 1.79}, "undoped_with_rigid_bands": {"fermi_level_above_the_conduction_edge_eV": 0.26, "optical_mass_in_electron_masses": 0.375, "unscreened_plasma_energy_eV": 1.79, "states_at_the_fermi_level_per_eV_cm3": 5.3e+21}, "rigid_bands'_change_with_spin_orbit_coupling": {"fermi_level's_depth_eV": 0.0, "optical_mass_percent": 0}}, "band_at_the_fermi_surface": {"slope_over_the_undoped_band's": 0.96, "at_each_pair_of_k_points": [0.93, 0.96, 0.97, 0.97], "with_only_the_seven_nearest_put_down_to_the_array": 0.95, "with_the_array's_own_slowing": 0.94, "weight_kept_percent": 94, "on_the_dopant_percent": 6.4, "mostly_in_its_shell": "p", "on_the_replaced_atom_when_undoped_percent": 1.7}, "notes": ["It's given no Fermi level with the dopant, since the sampled k-points put it 0.25 eV into the band, but the cell's own k-mesh 0.19 eV."]}, "TASK, a meta-GGA made for band gaps": {"k_mesh": "6×6×6, through Γ", "spin": "It was run without spin.", "outcome": "Each dopant gives 1 free electron to the host's conduction band, or 8.7×10²⁰ cm⁻³.", "undoped_gap_eV": 1.105, "gap_change_eV": -0.01, "conduction_edge": {"shift_eV": -0.074, "weight_kept_percent": 97, "on_the_dopant_percent": 4.1}, "valence_edge": {"shift_eV": -0.064, "weight_kept_percent": 98, "on_the_dopant_percent": 1.5}, "next_valleys": [{"band": "conduction", "at": "L", "from_the_edge_when_undoped_eV": 0.541, "change_eV": -0.076}], "free_electrons": {"with_the_dopant": {"optical_mass_in_electron_masses": 0.377, "unscreened_plasma_energy_eV": 1.78}, "undoped_in_a_uniform_background": {"gap_change_eV": -0.029, "fermi_level_above_the_conduction_edge_eV": 0.263, "optical_mass_in_electron_masses": 0.357, "unscreened_plasma_energy_eV": 1.83}, "undoped_with_rigid_bands": {"fermi_level_above_the_conduction_edge_eV": 0.265, "optical_mass_in_electron_masses": 0.36, "unscreened_plasma_energy_eV": 1.82, "states_at_the_fermi_level_per_eV_cm3": 5e+21}}, "band_at_the_fermi_surface": {"slope_over_the_undoped_band's": 0.96, "at_each_pair_of_k_points": [0.91, 0.96, 0.97, 0.97], "with_only_the_seven_nearest_put_down_to_the_array": 0.95, "with_the_array's_own_slowing": 0.93, "weight_kept_percent": 93, "on_the_dopant_percent": 7.5, "mostly_in_its_shell": "p", "on_the_replaced_atom_when_undoped_percent": 1.7}, "notes": ["It's given no Fermi level with the dopant, since the sampled k-points put it 0.25 eV into the band, but the cell's own k-mesh 0.19 eV."]}, "LAK, a meta-GGA made for gaps and bonding": {"k_mesh": "6×6×6, through Γ", "spin": "It was run without spin.", "outcome": "Each dopant gives 1 free electron to the host's conduction band, or 8.7×10²⁰ cm⁻³.", "undoped_gap_eV": 1.111, "gap_change_eV": 0.003, "conduction_edge": {"shift_eV": -0.059, "weight_kept_percent": 96, "on_the_dopant_percent": 4.1}, "valence_edge": {"shift_eV": -0.062, "weight_kept_percent": 98, "on_the_dopant_percent": 1.4}, "next_valleys": [{"band": "conduction", "at": "L", "from_the_edge_when_undoped_eV": 0.451, "change_eV": -0.068}], "free_electrons": {"with_the_dopant": {"optical_mass_in_electron_masses": 0.401, "unscreened_plasma_energy_eV": 1.73}, "undoped_in_a_uniform_background": {"gap_change_eV": -0.004, "fermi_level_above_the_conduction_edge_eV": 0.252, "optical_mass_in_electron_masses": 0.382, "unscreened_plasma_energy_eV": 1.77}, "undoped_with_rigid_bands": {"fermi_level_above_the_conduction_edge_eV": 0.252, "optical_mass_in_electron_masses": 0.382, "unscreened_plasma_energy_eV": 1.77, "states_at_the_fermi_level_per_eV_cm3": 5.5e+21}}, "band_at_the_fermi_surface": {"slope_over_the_undoped_band's": 0.95, "at_each_pair_of_k_points": [0.91, 0.96, 0.96, 0.96], "with_only_the_seven_nearest_put_down_to_the_array": 0.95, "with_the_array's_own_slowing": 0.93, "weight_kept_percent": 93, "on_the_dopant_percent": 7.0, "mostly_in_its_shell": "p", "on_the_replaced_atom_when_undoped_percent": 1.7}, "notes": ["It's given no Fermi level with the dopant, since the sampled k-points put it 0.24 eV into the band, but the cell's own k-mesh 0.19 eV."]}, "agreement": "The methods agree on the number of free carriers. At the undoped lattice the gap narrows in HSE06, and changes by no more than 0.01 eV in r²SCAN, TASK and LAK. Against the rigid bands', the optical mass changes by no more than 8% in HSE06, r²SCAN, TASK and LAK."}, "repeat_in_a_second_code": {"method": "This case was drawn to be run in PBEsol in both VASP and Quantum ESPRESSO 7.5 (PseudoDojo's norm-conserving potentials, at 90 Ry), on the same structure and k-points. That tests the programs and potentials, and not the functional or our unfolding, since both take VASP's weights. Nor are these strains predictions, as the atoms aren't at rest in PBEsol.", "gap_change_eV": {"VASP": 0.008, "Quantum ESPRESSO": 0.009}, "conduction_band's_slope_over_the_undoped_one's": {"VASP": 0.966, "Quantum ESPRESSO": 0.966, "difference_percent": 0}, "linear_strain_over_the_dopants'_density_ang3": {"VASP": -0.48, "Quantum ESPRESSO": -0.4, "difference_percent": 17}}, "run_times": ["PBEsol bands of the doped cell in Quantum ESPRESSO (54 atoms): 1,135 s on 32 vCPUs (AMD EPYC).", "PBEsol bands of the undoped cell in Quantum ESPRESSO (54 atoms): 1,842 s on 32 vCPUs (AMD EPYC)."]}